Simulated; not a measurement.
{"formula": "VPt2", "space_group": "Immm", "property": "relaxed structure and ground state", "method": {"name": "r²SCAN+rVV10", "program": "dft", "spin_orbit_shift_from": {"band gap": "r²SCAN+rVV10+SOC", "formation energy": "r²SCAN+rVV10+SOC"}, "in_general": "The crystal is relaxed with density functional theory in a plane-wave PAW code, using r²SCAN+rVV10, with spin. That is r²SCAN, a meta-GGA functional, with the nonlocal rVV10 term for dispersion forces. DFT starts from a learned potential's guess (PET-MAD or PET-OMat) where that lies near the starting structure, and from the starting structure too where the guess goes far. A few collinear magnetic orders are tried wherever a moment survives, and the relaxation keeps the starting symmetry unless such an order lowers it. All this is at 0 K, for perfectly ordered crystals, without zero-point energy, spin–orbit coupling or a Hubbard U.", "caveats": ["In our tests, without rVV10, r²SCAN made most magnetic metals' net moments too large, a few by over half. A weak moment can be several times too large, and even a large one may not be real."]}, "notes": ["In our tests, without rVV10, r²SCAN made most magnetic metals' net moments too large, a few by over half. A weak moment can be several times too large, and even a large one may not be real."], "values": {"volume_Å3_per_atom": 14.38, "density_g_per_cm3": 16.98, "formation_energy_eV_per_atom": -0.613, "cohesive_energy_eV_per_atom": 6.34, "band_gap_eV": 0.0, "formation_energy_with_spin_orbit_eV_per_atom": -0.597, "band_gap_with_spin_orbit_eV": 0.0, "magnetic_order": "antiferromagnetic", "net_spin_moment_μB_per_formula_unit": 0.0, "largest_atomic_spin_moment_μB": 1.02}, "structure": {"cell": {"a": 2.719, "b": 3.81, "c": 8.329}, "sites": [["V", "2a", 0, 0, 0], ["Pt", "4i", 0, 0, 0.3382]], "relaxed_in": "r²SCAN+rVV10", "starting_structure": "a measured one from the Crystallography Open Database", "before_relaxation": {"space_group": "Immm", "cell": {"a": 2.73, "b": 3.8, "c": 8.323}, "sites": [["V", "2a", 0, 0, 0], ["Pt", "4i", 0, 0, 0.341]]}}, "measured": ["Measured at an unlisted temperature: a = 2.730 Å, b = 3.800 Å and c = 8.323 Å (Giessen and Grant, Journal of the Less-Common Metals 8, 114, 1965; COD 1538092). The relaxed volume is 0.1% smaller. In the measured cell, the relaxed fractional coordinates put every atom within 0.03 Å of its measured place."], "notes_on_the_results": {"notes": ["Relaxed VPt₂: space group Immm, 3 atoms in the primitive cell, 14.38 Å³ per atom, 16.98 g/cm³", "Neighbours: V has 10 Pt (8 at 2.70 and 2 at 2.82 Å) and 2 V at 2.72 Å [cuboctahedron]. Pt has 7 Pt (1 at 2.69, 2 at 2.72 and 4 at 2.76 Å) and 5 V (4 at 2.70 and 1 at 2.82 Å) [cuboctahedron].", "Formation energy: −0.613 eV per atom, from bcc V (space group Im-3m) and fcc Pt (space group Fm-3m).", "Cohesive energy: 6.34 eV per atom, from free atoms. The elements' own are V 4.93, Pt 6.12. The calculated values leave out spin–orbit coupling.", "Magnetism: antiferromagnetic, with no net moment. Spins are opposed in all of the V–V pairs at 2.72 Å and in all at 3.81 Å. The spins form alternating (110) layers, 2.2 Å apart. The moments within atomic spheres, whose radii are about 0.4 of each atom's shortest bond and so grow with it, are V ±1.02, Pt ±0.06 μB. A first search missed these moments, which only some starts reach. DFT often gives such a metal moments that the real one lacks, so these may not be real.", "This is the lowest state found from eight collinear starts. On the structure relaxed from parallel spins, rougher runs with fewer k-points give the states these energies in meV per V, by the share of V–V pairs that are opposed: this order (all at 2.71 Å and all at 3.80 Å), −36; all at 2.71 Å and none at 3.80 Å, −22; no moments, 0. With each relaxed and with the full k-points, this state lies 40 meV per V below the state without moments.", "Band gap (r²SCAN+rVV10): none, so it is a metal. The density of states at the Fermi level, averaged over about 0.1 eV, is 0.55 per eV per atom.", "In r²SCAN+rVV10 it is a metal with spin–orbit coupling and without it. The coupling lowers the density of states at the Fermi level by 0.02 per eV per atom, to 0.53.", "Spin moments in μB with the coupling (and without it, on the same k-mesh), started from the ground state's own along c: V 1.03 (1.06). Orbital moments aren't counted.", "In r²SCAN+rVV10 the coupling raises the formation energy by 0.016 eV per atom, to −0.597."]}, "run_times": {"this_calculation": ["r²SCAN+rVV10 single point, 9 runs: from 5 s (3 atoms, 192 k-points, spin-polarised) to 17 s (6 atoms, 480 k-points, spin-polarised, light settings) on 4 vCPUs (Intel Xeon), summing to 87 s.", "r²SCAN+rVV10 single point, 4 runs (6 atoms, spin-polarised): from 6 s (512 k-points, light settings) to 26 s (480 k-points, light settings) on 16 vCPUs, summing to 50 s.", "r²SCAN+rVV10 relaxation (3 atoms, 960 k-points, 6 steps): 14 s on 4 vCPUs (Intel Xeon).", "r²SCAN+rVV10 relaxation, 5 runs: from 8 s (3 atoms, 960 k-points, spin-polarised, 6 steps) to 19 s (6 atoms, 8×8×8 k-mesh, spin-polarised, 6 steps) on 16 vCPUs, summing to 62 s.", "r²SCAN+rVV10 single point with band energies (6 atoms, 972 k-points, bands at 654 k-points, spin-polarised): 33 s on 16 vCPUs (AMD EPYC).", "r²SCAN+rVV10 single point with density of states (6 atoms, 6×6×6 k-mesh, 12×12×12 k-mesh for the density of states, spin-polarised): 8 s on 16 vCPUs (Intel Xeon).", "r²SCAN+rVV10+SOC single point with density of states (6 atoms, 6×6×6 k-mesh, 12×12×12 k-mesh for the density of states): 98 s on 16 vCPUs (Intel Xeon).", "Together these used 74 vCPU-minutes."]}}